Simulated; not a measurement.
{"formula": "AgAlGeTe4", "space_group": "I-4", "property": "refractive index and optical absorption", "method": {"name": "r²SCAN+rVV10 by independent particles, moved to HSE06's gap, without excitons, local fields, phonons or spin–orbit coupling", "program": "dft", "known_error": "In our tests on 54 crystals with direct gaps over 1.2 eV, it missed the refractive index measured below the gap by 3% on average, while Abbe numbers were about a quarter too high, and absorption near the edge was often only half the measured."}, "notes": ["If p, d or f levels of Te form a band edge, spin–orbit coupling mixes them, which can shrink the spread between polarisations.", "The onsets share the error of HSE06's gap. In our tests on 80 compounds of Cu or Ag, HSE06 missed the measured gap by 0.35 eV on average, and was usually too narrow.", "The remaining notes are on the crystal's structure and ground state.", "r²SCAN+rVV10 puts Cu's and Ag's filled d levels too high, so such a compound's gap is typically 0.6 to 1.1 eV too narrow, and can close.", "With spin–orbit coupling a gap in r²SCAN+rVV10 is usually too narrow, so it needn't be nearer the real one than the gap without."], "caution": "Some of these results are doubtful; see the notes after them.", "values": {"refractive_index_at_long_wavelengths": 3.12, "electronic_permittivity": 9.74, "refractive_index_at_589_nm": 4.25, "refractive_index_at_589_nm_by_polarisation": {"across c": 4.24, "along c": 4.28}, "birefringence_at_long_wavelengths": 0.025, "birefringence_at_589_nm": 0.039, "abbe_number": null, "onset_of_direct_absorption_at_1_per_μm_eV": 1.79, "onset_above_band_gap_eV": 0.68, "onset_of_direct_absorption_at_10_per_μm_eV": 1.95, "direct_absorption_at_589_nm_per_μm": 28, "efficiency_of_an_ideal_solar_cell_0.5_μm_thick_by_direct_absorption_percent": 14.7}, "structure": {"cell": {"a": 6.124, "c": 11.541}, "sites": [["Ag", "2a", 0, 0, 0], ["Al", "2c", 0, 0.5, 0.25], ["Ge", "2b", 0, 0, 0.5], ["Te", "8g", 0.2221, 0.2534, 0.6381]], "relaxed_in": "r²SCAN+rVV10", "starting_structure": "a calculated one, made by putting other elements into a structure from the Materials Project or the Crystallography Open Database and relaxing it with the learned potential PET-OMat"}, "ground_state": {"method": "r²SCAN+rVV10", "program": "dft", "energy_above_hull_meV_per_atom": 0, "magnetic_order": "none"}, "notes_on_the_results": {"notes": ["Every transition is moved up by 0.43 eV, which makes the least direct gap 1.75 eV, as in HSE06. The band gap in HSE06 is 1.12 eV, and without phonons nothing is absorbed between the two.", "The transition across r²SCAN+rVV10's least direct gap, at Γ, is allowed: its Kane energy 2|p|²/m is 5.27 eV, as a mean over polarisations (7.9 across c and 0.00 along c). That is summed over the 2 transitions within about 0.03 eV of the lowest.", "Some polarisation reaches 1 per μm at 1.77 eV, and at 1.87 eV all of them do, a spread of 0.10 eV. By axis, it is first reached at 1.77 eV across c and 1.87 eV along c.", "Up to 9 eV, the mean ε₂, smoothed, has peaks of 10 at 2.2 eV and 13 at 4.9 eV.", "Light of 589 nm lies above the direct gap, so the index there is the real part of a complex one, which we haven't tested and which can change fast with the wavelength. The mean index doesn't rise from 656 nm to 486, where it is 4.21 and 2.93, so it has no Abbe number.", "Sunlight (AM1.5G) offers 43.9 mA/cm² above the band gap of 1.12 eV, of which a film 500 nm thick on a mirror, with no reflection at its front, absorbs 19.9 by direct transitions. With only the radiative loss of a perfect absorber with that gap, a film's efficiency would be 14.7%. With so indirect a gap a real film also absorbs with a phonon's help, as silicon does, and could be far more efficient.", "Spin–orbit coupling, which is left out, narrows the least direct gap by 0.29 eV, and may move the onsets by as much."]}, "run_times": {"this_property": ["HSE06 single point with band energies (7 atoms, 75 k-points, bands at 3 k-points): 23 s on 16 vCPUs (AMD EPYC).", "HSE06 single point (7 atoms, 75 k-points): 26 s on 16 vCPUs (AMD EPYC).", "r²SCAN+rVV10 single point with independent-particle optics, 2 runs (7 atoms, 144 k-points): 39 s (1 k-point for the optics, 12 empty bands) and 14 min (39 empty bands) on 4 vCPUs (AMD EPYC).", "Together these used 70 vCPU-minutes."]}}